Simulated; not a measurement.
{"formula": "BaZn2H6", "space_group": "C2/m", "property": "refractive index and optical absorption", "method": {"name": "r²SCAN by independent particles, moved to HSE06's gap, without excitons, local fields, phonons or spin–orbit coupling", "program": "dft", "known_error": "In our tests on 54 crystals with direct gaps over 1.2 eV, it missed the refractive index measured below the gap by 3% on average, while Abbe numbers were about a quarter too high, and absorption near the edge was often only half the measured."}, "notes": ["The onsets share the error of HSE06's gap. In our tests on 150 semiconductors to which it gave 1 to 4 eV, HSE06 missed the measured gap by 0.3 eV on average, and was up to about 1 eV too narrow in ionic ones.", "The remaining notes are on the crystal's structure and ground state.", "The gap in r²SCAN is typically 20 to 30% too narrow, by our tests."], "values": {"refractive_index_at_long_wavelengths": 2.04, "electronic_permittivity": 4.18, "refractive_index_at_589_nm": 2.12, "refractive_index_at_589_nm_by_polarisation": {"at 14° from c": 2.07, "at 22° from a": 2.13, "along b": 2.17}, "birefringence_at_long_wavelengths": 0.089, "birefringence_at_589_nm": 0.101, "abbe_number": 19, "onset_of_direct_absorption_at_1_per_μm_eV": 4.06, "onset_above_band_gap_eV": 0.9, "onset_of_direct_absorption_at_10_per_μm_eV": 4.74, "direct_absorption_at_589_nm_per_μm": 0, "efficiency_of_an_ideal_solar_cell_0.5_μm_thick_by_direct_absorption_percent": 0.0}, "structure": {"cell": {"a": 5.491, "b": 8.517, "c": 4.865, "beta": 98.6}, "sites": [["Ba", "2a", 0, 0, 0], ["Zn", "4h", 0, 0.3514, 0.5], ["H", "4i", 0.2893, 0, 0.5633], ["H", "8j", 0.1316, 0.2774, 0.7811]], "relaxed_in": "r²SCAN", "starting_structure": "a calculated one from the Alexandria database"}, "ground_state": {"method": "r²SCAN", "program": "dft", "energy_above_hull_meV_per_atom": 48, "magnetic_order": "none"}, "notes_on_the_results": {"notes": ["Every transition is moved up by 0.69 eV, which makes the least direct gap 4.02 eV, as in HSE06. The band gap in HSE06 is 3.16 eV, and without phonons nothing is absorbed between the two.", "The transition across r²SCAN's least direct gap, at Γ, is allowed: its Kane energy 2|p|²/m is 2.07 eV, as a mean over polarisations.", "Some polarisation reaches 1 per μm at 4.02 eV, and at 4.49 eV all of them do, a spread of 0.47 eV. The first polarisation lies at 10° from a and the last at 20° from c, 88° apart.", "Up to 11 eV, the mean ε₂, smoothed by 0.1 eV, has a peak of 7.9 at 5.6 eV.", "Sunlight (AM1.5G) offers 1.2 mA/cm² above the band gap of 3.16 eV, of which a film 500 nm thick on a mirror, with no reflection at its front, absorbs 0.0 by direct transitions. With only the radiative loss of a perfect absorber with that gap, a film's efficiency would be 0.0%. With so indirect a gap a real film also absorbs with a phonon's help, as silicon does, and could be far more efficient."]}, "run_times": {"this_property": ["HSE06 single point with band energies (9 atoms, 90 k-points, bands at 2 k-points): 8 s on 16 vCPUs (AMD EPYC).", "r²SCAN single point with independent-particle optics (9 atoms, 150 k-points, 75-point k-mesh for the optics, 51 bands, k·p interpolation between the k-points): 28 s on 4 vCPUs (Intel Xeon).", "r²SCAN single point with independent-particle optics (9 atoms, 150 k-points, 1 k-point for the optics, 20 empty bands): 8 s on 4 vCPUs (Intel Xeon).", "Together these used 4.5 vCPU-minutes."]}}